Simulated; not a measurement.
{"molecule": "ClNO2", "what": "The cross section and rate for the ionisation of nitryl chloride by electrons, with its polarisability, in the gas", "formula": "ClNO2", "about": "Each species is calculated as one molecule in vacuum, in its lowest form found. Molecules are chosen to fill series, and some have never been made.", "series": ["The ions of the nitryl compounds XNO2, in the gas", "The ions of MO2Cl, in the gas", "The ions of NOₙCl, in the gas"], "method": {"structure": "The lowest form found of the neutral, a singlet, from starts that the learned potential OrbMol-v2 proposed. It was relaxed in ωB97X-D3(BJ), in PySCF.", "cross_section": "The binary-encounter-Bethe (BEB) model of Kim and Rudd (Phys. Rev. A 50, 3954), a formula with no fitted constant, on the binding and kinetic energies of Hartree–Fock orbitals from PySCF 2.15.1. Those are in def2-TZVP. The level with the largest share (77%) of the orbital that ωB97X-D3(BJ)'s ion lacks is moved to ωB97M-V's vertical ionisation energy, as is any that lies above that, and the others keep Hartree–Fock's energies, which are often too deep. The rates depend strongly on those levels, so they're rougher than the peak. It's the total over all the ions that a collision gives, but leaves out excitation followed by autoionisation. Orbitals of like energies are listed together. Atoms beyond Ne have that basis uncontracted, and SBKJC core potentials, after Huo and Kim (Chem. Phys. Lett. 319, 576). Ionisation from those cores is left out.", "on_G₀W₀'s_levels": "The same sum, on ωB97X-D3(BJ)'s orbitals in that basis, with their binding energies from PySCF's G₀W₀ (density-fitted, by analytic continuation), and with no level moved. Each estimates a band of the photoelectron spectrum, without spin–orbit coupling, though beyond about 20 eV a real band often breaks up into satellites. Levels that DFT puts deeper than 40 eV only keep DFT's energies, and are marked so. A level's make-up is Löwdin's, in the free atoms' orbitals.", "dipole_and_polarisability": "ωB97M-V without its VV10 term, in PySCF, with all electrons in x2c-TZVPPall and diffuse functions. The polarisability is the electronic part alone, from the dipole in small static fields."}, "checks_against_measurements": ["On 13 measured peak cross sections of main-group molecules (etchants, CO2 and halides of Si, Ga, Ge and Sn), BEB on Hartree–Fock's levels is off by a mean of 1.54 Å² (20.6%), and it misses the limits that were set beforehand (20% in values, 50% in their differences, and 85% of those with the right sign). Its mean signed error is -9.8%, and its largest is 3.71 Å². Its differences between related molecules are 38% off, and 10 of the 11 that are clearly not zero have the right sign. On those 13, BEB on G₀W₀'s levels is off by 22.7%, and misses the limits too. On 7 more (alcohols, oxides of nitrogen and C2H2), which are too few to judge, the two are off by 12.5% and 20.6%, or 16.1% and 19.5% with a rough value for SiMe4.", "The rates, and the cross sections away from the peak, aren't checked.", "On 240 measured photoelectron bands up to 20 eV, of 50 small closed-shell molecules with no metal (matched in order), G₀W₀ is off by a mean of 0.24 eV (1.6%) and at most 1.0 eV, which passes the limit of 3% that was set beforehand. On 58 measured first bands of closed shells, many with heavy atoms, G₀W₀ is off by a mean of 0.15 eV (1.3%) and at most 0.5 eV, which passes the limit of 3% that was set beforehand. Radicals' aren't checked.", "On 16 measured polarisabilities (of hydrides, halides, three metallocenes and OsO4), ωB97M-V is off by a mean of 0.31 Å³ (3.6%), which passes the limit of 6% that was set beforehand, as do its trends. It had no case like this one, so this counts as unchecked."], "vertical_ionisation_energy_eV": {"ωB97M-V": 12.34, "PBE0-D3(BJ)": 12.09, "r²SCAN-D4": 11.8, "B2GP-PLYP-D3(BJ)": 12.66, "CCSD(T)": 12.37}, "Hartree–Fock_orbitals_[binding_eV,kinetic_eV,electrons]": [[13.7, 39.3, 2, "moved to the ionisation energy"], [14.0, 55.1, 2], [14.0, 63.9, 2], [14.1, 26.2, 2], [15.7, 56.2, 2], [21.4, 72.1, 2], [21.5, 49.2, 2], [22.1, 51.6, 2], [25.1, 70.2, 2], [32.1, 24.1, 2], [40.6, 78.0, 2], [46.0, 70.7, 2], [433.7, 602.4, 2], [562.2, 794.5, 4]], "BEB_cross_section_Å²": {"15 eV": 0.324, "20 eV": 1.5, "30 eV": 3.53, "50 eV": 5.66, "70 eV": 6.41, "100 eV": 6.59, "200 eV": 5.64, "500 eV": 3.51, "1000 eV": 2.18}, "its_peak": {"eV": 93, "Å²": 6.6}, "BEB_rate_coefficient_for_Maxwellian_electrons_m³_per_s": {"kT = 2 eV": {"value": 4.7e-17, "with_the_methods'_highest_and_lowest_ionisation_energies": [4.2e-17, 5.6e-17]}, "kT = 3 eV": {"value": 5.8e-16, "with_the_methods'_highest_and_lowest_ionisation_energies": [5.5e-16, 6.5e-16]}, "kT = 5 eV": {"value": 5.2e-15, "with_the_methods'_highest_and_lowest_ionisation_energies": [5e-15, 5.5e-15]}, "kT = 10 eV": {"value": 3.4e-14, "with_the_methods'_highest_and_lowest_ionisation_energies": [3.4e-14, 3.5e-14]}}, "on_G₀W₀'s_levels": {"G₀W₀_levels_[binding_eV,kinetic_eV,electrons,make-up]": [[12.3, 49.2, 2, "55% Cl 3p, 45% O 2p"], [12.9, 55.4, 2, "63% O 2p, 35% Cl 3p"], [13.1, 26.6, 2, "95% Cl 3p"], [13.3, 67.5, 2, "99% O 2p"], [14.0, 47.4, 2, "55% O 2p, 44% Cl 3p"], [19.1, 73.9, 2, "60% O 2p, 29% O 2s"], [19.7, 50.7, 2, "55% N 2p, 40% O 2p"], [19.7, 56.5, 2, "39% O 2p, 24% N 2p"], [21.9, 66.9, 2, "31% O 2s, 23% O 2p"], [27.6, 24.5, 2, "67% Cl 3s, 22% N 2p"], [34.4, 79.2, 2, "53% O 2s, 39% N 2p"], [39.6, 71.7, 2, "40% N 2s, 39% O 2s"], [401.0, 601.6, 2, "100% N 1s", "DFT's"], [525.6, 793.8, 4, "100% O 1s", "DFT's"]], "BEB_cross_section_Å²": {"15 eV": 0.539, "20 eV": 1.89, "30 eV": 4.26, "50 eV": 6.6, "70 eV": 7.36, "100 eV": 7.49, "200 eV": 6.33, "500 eV": 3.91, "1000 eV": 2.42}, "its_peak": {"eV": 90, "Å²": 7.52}, "BEB_rate_coefficient_for_Maxwellian_electrons_m³_per_s": {"kT = 2 eV": 6.7e-17, "kT = 3 eV": 7.8e-16, "kT = 5 eV": 6.6e-15, "kT = 10 eV": 4.2e-14}, "agreement": "Its first level, at 12.30 eV, is within 1% of ωB97M-V's vertical ionisation energy. Its peak is 14% above that on Hartree–Fock's levels, and its rate at kT = 3 eV is 35% above theirs."}, "in_ωB97M-V": {"dipole_moment_D": 0.82, "mean_polarisability_Å³": 5.46}, "atoms_in_ωB97X-D3(BJ)_Å": "N 0.000 0.000 0.000; O -0.276 -1.109 -0.315; O -0.373 1.048 -0.408; Cl 1.215 0.114 1.352", "run_times": ["ωB97X-D3(BJ) relaxations of a neutral species, with its vibrations, and its single points in four functionals and with spin–orbit coupling, and its ions at that structure, its Hartree–Fock orbitals and its dipole in small fields, in PySCF (4 atoms): 138 s on 4 vCPUs (AMD EPYC).", "ωB97X-D3(BJ) single points of a neutral and its cation, with the neutral's Hartree–Fock orbitals and G0W0 levels, in PySCF (4 atoms): 29 s on 4 vCPUs (AMD EPYC)."]}